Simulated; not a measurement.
{"formula": "Sc4ZrRu5", "space_group": "P4/mmm", "property": "orbital make-up of the electronic states", "method": {"name": "r²SCAN, with Löwdin's projections of the states", "program": "our DFT code", "known_error": "In our tests on 61 crystals, our DFT code and VASP agreed within 0.05 eV on a centre and 1 point on a share nine times in ten, but another choice of orbitals often changes a share by 10 to 60% of itself, and typically moves a centre by 0.1 eV, or by 0.3 for an early metal's d and 0.7 for a metal's p."}, "notes": ["Our DFT code projects the states on free atoms' orbitals, made orthogonal by Löwdin's method, and our own script averages over energy, so counts and shares are approximate.", "A shell's centre is the mean energy of the middle 80% of its filled states, over all its element's atoms, and its marks are the means around their 10% and 90% points. Its count includes its share of the bonds, so a formally empty shell has one too.", "Energies are from the Fermi level, and states are counted down to −12 eV, or −17 for Sc 3d and Zr 4d. A shell may have gaps between its marks, so its centre is a mean and needn't be a level. Weight in a distant band can pull a mark far out, and the centre too.", "Densities of states are of both spins, and are converged to about 5%, except beside narrow peaks and in dips. Those at the Fermi level are averaged over about 0.1 eV, so beside a steep edge they take in its tail.", "The rest of the states lies in shells that aren't named, such as most elements' outer s, or in no orbital, as between the atoms. Most metals' empty p shells aren't projected on, so their neighbours' counts and shares take in part of that weight.", "The d shell of Sc is wide enough to take in part of the neighbours' states, so its weight in the filled states and at the Fermi level can be too high."], "values": {"filled_shells": {"Sc 3d": {"electrons_per_atom": 1.8, "centre_eV": -1.79, "lower_mark_eV": -3.2, "upper_mark_eV": -0.4}, "Zr 4d": {"electrons_per_atom": 2.9, "centre_eV": -2.45, "lower_mark_eV": -3.8, "upper_mark_eV": -0.6}, "Ru 4d": {"electrons_per_atom": 7.5, "centre_eV": -1.76, "lower_mark_eV": -3.2, "upper_mark_eV": -0.5}}, "states_at_the_fermi_level_per_eV_per_atom": 0.57, "mean_states_per_eV_per_atom_in_ranges_from_the_fermi_level": {"−1.5 to 0 eV": 1.43, "−0.3 to 0 eV": 0.9, "0 to 0.3 eV": 0.51, "0 to 1.5 eV": 0.3}, "shares_at_the_fermi_level_percent": {"Ru 4d": 44, "Sc 3d": 27, "Zr 4d": 6, "the rest": 23}, "states_at_the_fermi_level_per_eV_per_atom_of_its_element": {"Sc 3d": 0.38, "Zr 4d": 0.33, "Ru 4d": 0.51}}, "structure": {"cell": {"a": 3.21, "c": 16.009}, "sites": [["Sc", "2g", 0, 0, 0.203], ["Sc", "2g", 0, 0, 0.4008], ["Zr", "1a", 0, 0, 0], ["Ru", "1d", 0.5, 0.5, 0.5], ["Ru", "2h", 0.5, 0.5, 0.099], ["Ru", "2h", 0.5, 0.5, 0.3003]], "relaxed_in": "r²SCAN", "starting_structure": "a calculated one from the Alexandria database"}, "ground_state": {"method": "r²SCAN", "program": "our DFT code", "energy_above_hull_meV_per_atom": 8, "magnetic_order": "none"}, "notes_on_the_results": {"notes": ["Within 1.5 eV of the Fermi level the density of states, per eV and atom and averaged over about 0.1 eV, is highest (1.88) at −1.00 eV. Within 1.5 eV of the Fermi level it is lowest (0.17) at +1.10 eV."]}, "run_times": {"this_property": ["Our DFT code, r²SCAN single point with density of states (10 atoms, 363 k-points, 1,600-point k-mesh for the density of states): 16 s on 16 vCPUs (AMD EPYC)."]}}